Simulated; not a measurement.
{"formula": "Y7Fe4C9", "space_group": "C2/m", "property": "relaxed structure and formation energy", "method": {"name": "r²SCAN", "program": "dft", "known_error": "On magnetic metals in our tests, it missed measured formation enthalpies by 0.08 eV per atom and volumes by 2% on average. Its competing phases and elements may have used any of our builds. Put on one zero, their energies agreed within 0.13 meV per atom in nine of ten, but about one magnetic run in fifty ended in another state."}, "notes": ["A learned potential took the relaxation's first steps, and DFT finished it. No distortion of lower symmetry was looked for, except any that an order of spins or orbitals brings, so the crystal may be unstable against one.", "The hull is built from a list of measured and predicted phases of these elements, in the same method. Most of those were relaxed by a learned potential and then loosely by DFT, which in a few left the potential's cell as it was.", "In our tests the cohesive energies of 22 transition metals missed by 0.4 eV per atom on average, and a compound carries its elements' errors in proportion.", "The states at the Fermi level are averaged over about 0.1 eV.", "A label such as Y1 counts that element's sites, in the structure's order.", "The formation energy is relative to hcp Y (ferromagnetic in r²SCAN, unlike the real metal; the moments lower that metal by about 40 meV per Y atom), ferromagnetic bcc Fe and graphite.", "Our list of phases has no other structure of this formula, so none was compared.", "r²SCAN puts the magnetic metals Cr, Fe and Co too low in energy beside many of their compounds, so one that has been made can seem unstable, most of all where that element is among its competing phases. In our tests, the formation energies of CoSb, Co₂P, Zr₂Co, HfCo₂, FeGe, FeSi and Cr₃Si lay about 0.1 to 0.2 eV per atom above measured ones, but those of Pt's alloys with Cr or Fe (CrPt₃, FePt, FePt₃ and Fe₃Pt) lay about as far below.", "r²SCAN can give a metal moments that are too large, or that the real one lacks, and can choose the wrong order."], "values": {"formation_energy_eV_per_atom": -0.366, "energy_above_hull_meV_per_atom": 15, "cohesive_energy_eV_per_atom": 6.17, "band_gap_eV": 0.0, "states_at_fermi_level_per_eV_per_atom": 0.15, "unenhanced_sommerfeld_coefficient_mJ_per_K2_per_mol_of_atoms": 0.34, "density_g_per_cm3": 5.31, "volume_Å3_per_atom": 14.91, "magnetic_order": "antiferromagnetic", "kind_of_order_is_decided_in_this_method": true, "net_moment_μB_per_formula_unit": 0.0, "dimensions_of_bonding": 3, "is_polar": false, "nearest_neighbours_Å": {"C–C": 1.33, "Fe–C": 1.78, "Y–C": 2.44}, "neighbours": {"Y1": "4 C (2 at 2.45 and 2 at 2.52 Å), 4 Fe at 3.09 Å and 6 Y (2 at 3.34 and 4 at 3.60 Å) [2 more C at 3.17 Å]", "Y2": "5 C at 2.51 to 2.54 Å, 5 Fe (1 at 2.90, 2 at 3.25 and 2 at 3.34 Å) and 7 Y at 3.39 to 3.57 Å", "Y3": "4 C (1 at 2.44, 2 at 2.54 and 1 at 2.58 Å), 5 Fe (2 at 3.11, 2 at 3.19 and 1 at 3.50 Å) and 6 Y at 3.34 to 3.67 Å", "Y4": "8 C (7 at 2.54 to 2.67 and 1 at 3.18 Å), 3 Fe (1 at 3.00, 1 at 3.06 and 1 at 3.25 Å) and 5 Y (2 at 3.57, 2 at 3.60 and 1 at 3.67 Å) [2 more Fe at 3.65 Å]", "Fe1": "3 C (1 at 1.78, 1 at 1.79 and 1 at 1.81 Å) and 7 Y at 2.90 to 3.25 Å [FeC₃ trigonal plane]", "Fe2": "3 C (2 at 1.87 and 1 at 1.92 Å), 1 Fe at 2.46 Å and 7 Y at 3.06 to 3.34 Å", "C1 and C4": "2 Fe at 1.79 to 1.87 Å (169 to 180° apart) and 4 Y at 2.52 to 2.59 Å", "C2": "1 C at 1.33 Å and 5 Y at 2.44 to 2.56 Å", "C3": "1 C at 1.33 Å, 1 Fe at 1.78 Å (C–C–Fe 159°) and 5 Y (3 at 2.51 to 2.67 and 2 at 3.17 to 3.18 Å)", "C5": "2 Fe at 1.87 and 1.92 Å (81° apart) and 4 Y (3 at 2.54 and 1 at 2.58 Å)"}, "lowest_mixture_of_other_formulas": [{"formula": "Y12Fe5C15", "space_group": "P-62m", "share_of_atoms": 0.533, "formation_energy_eV_per_atom": -0.403, "structure_is_from": "Alexandria"}, {"formula": "Y3C4", "space_group": "P4/mnc", "share_of_atoms": 0.35, "formation_energy_eV_per_atom": -0.475, "structure_is_from": "the Materials Project"}, {"formula": "Fe", "share_of_atoms": 0.117}], "energy_above_that_mixture_meV_per_atom": 15}, "structure": {"cell": {"a": 11.254, "b": 5.044, "c": 11.212, "beta": 110.47}, "sites": [["Y", "2a", 0, 0, 0], ["Y", "4i", 0.1418, 0, 0.6267], ["Y", "4i", 0.1441, 0, 0.3156], ["Y", "4i", 0.3795, 0, 0.1569], ["Fe", "4i", 0.3606, 0, 0.8606], ["Fe", "4i", 0.4353, 0, 0.5683], ["C", "2b", 0, 0.5, 0], ["C", "4i", 0.0783, 0, 0.8221], ["C", "4i", 0.2042, 0, 0.8645], ["C", "4i", 0.3806, 0, 0.7077], ["C", "4i", 0.388, 0, 0.3863]], "relaxed_in": "r²SCAN", "before_relaxation": {"source": "a guess, made by putting other elements into a known structure and scaling its cell", "space_group": "C2/m", "cell": {"a": 11.214, "b": 5.076, "c": 11.182, "beta": 110.84}, "sites": [["Y", "2a", 0, 0, 0], ["Y", "4i", 0.1385, 0, 0.6177], ["Y", "4i", 0.1463, 0, 0.3219], ["Y", "4i", 0.3734, 0, 0.1562], ["Fe", "4i", 0.358, 0, 0.8589], ["Fe", "4i", 0.4341, 0, 0.572], ["C", "2b", 0, 0.5, 0], ["C", "4i", 0.0793, 0, 0.8203], ["C", "4i", 0.1969, 0, 0.8552], ["C", "4i", 0.3856, 0, 0.7099], ["C", "4i", 0.393, 0, 0.3882]]}}, "notes_on_the_results": {"notes": ["Through its 4 to 8 C, each Y shares faces with 0 to 2 Y, edges with 2 to 8 Y and 0 to 3 Fe, and corners with 4 to 6 Y and 3 to 6 Fe. Through its 3 C, Fe1 shares edges with 3 Y, and corners with 6 Y and 2 Fe (Fe–C–Fe 169 to 180°). Through its 3 C, Fe2 shares edges with 1 Y and 1 Fe, and corners with 10 Y and 1 Fe (Fe–C–Fe 169°).", "Its electrons could fill whole bands, but these overlap the next by at least 0.99 eV."]}, "run_times": {"relaxation_and_ground_state": ["The learned potential PET-OMat, first guess at the structure, which DFT may not use (20 atoms): 8 s on 4 vCPUs (Intel Xeon).", "r²SCAN single point (20 atoms, 40 k-points, spin-polarised): 95 s on 4 vCPUs (AMD EPYC).", "r²SCAN single point, 3 runs (spin-polarised): from 28 s (20 atoms, 50 k-points) to 6.0 min (40 atoms, 96 k-points, light settings) on 16 vCPUs (AMD EPYC), summing to 9.2 min.", "r²SCAN single point (40 atoms, 90 k-points, spin-polarised, light settings): 3.1 min on 32 vCPUs (AMD EPYC).", "r²SCAN relaxation, 4 runs (20 atoms, 128 k-points, spin-polarised): from 35 s (6 steps) to 63 s (7 steps) on 16 vCPUs (AMD EPYC), summing to 3.2 min.", "r²SCAN single point, 33 runs: from 10 s (20 atoms, 180 k-points, light settings) to 2.4 min (40 atoms, 96 k-points, spin-polarised, light settings) on 16 vCPUs, summing to 30 min.", "r²SCAN single point with band energies (20 atoms, 300 k-points, bands at 232 k-points, spin-polarised): 2.3 min on 16 vCPUs (AMD EPYC).", "Together these used 14 vCPU-hours."]}}